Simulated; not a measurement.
{"formula": "GeAsTe3", "space_group": "P2_1/m", "property": "surface energy and work function", "of": {"face": "(1 0 -1)", "termination": "Te, with Te at 0.40 Å and Ge at 0.59 Å beneath it as cut"}, "method": {"name": "r²SCAN+rVV10 on a slab", "program": "dft", "known_error": "In our r²SCAN tests, work functions were 0.2 eV too low on average and up to 0.7 (37 faces of 16 crystals), and five elements' mean surface energies within 21% of measurement; compounds' are untested."}, "notes": ["The surface stress is rough: in our test on one face of a metal, it went from 0.8 to 1.9 N/m with the mesh and the thickness.", "The cut breaks 4.5 Ge–Te (3.07 Å) bonds per nm², for the two new faces together.", "The slab is bare and stoichiometric. A learned potential (PET-OMat) chose its cut and starting positions, from which r²SCAN+rVV10 relaxed it. A reconstruction may have been missed, and no other thickness was tried.", "The values leave out spin–orbit coupling."], "caution": "Some of these results are doubtful; see the notes after them.", "structure": {"cell": {"a": 7.128, "b": 3.934, "c": 10.529, "beta": 103.98}, "sites": [["Ge", "2e", 0.2267, 0.25, 0.0036], ["As", "2e", 0.3803, 0.25, 0.3507], ["Te", "2e", 0.5157, 0.25, 0.8295], ["Te", "2e", 0.7468, 0.25, 0.495], ["Te", "2e", 0.9672, 0.25, 0.1656]], "relaxed_in": "r²SCAN+rVV10", "starting_structure": "a calculated one from the Alexandria database", "slab": {"atoms": 20, "thickness_A": 13.0, "surface_cell": {"a": 3.93, "b": 11.2, "gamma": 90.0}}}, "values": {"surface_energy_J_per_m2": 0.22, "work_function_eV": 4.92, "tensile_surface_stress_averaged_over_directions_N_per_m": 0.2, "outer_atoms_move_out_from_slab_middle_A": {"Te": 0.03}}, "ground_state": {"method": "r²SCAN+rVV10", "program": "dft", "energy_above_hull_meV_per_atom": 52, "magnetic_order": "none"}, "notes_on_the_results": {"notes": ["The atoms of so soft a crystal can stay where the learned potential left them, with forces under the limit, so the outer atoms' moves are unsure.", "The remaining notes are on the crystal's structure and ground state.", "Another structure of this formula, one built by analogy with a form of SnGeTe₃, in space group P-31m, whose strongest bonds, judged by their lengths, form layers, lies 37 meV per atom below the crystal."]}, "run_times": {"this_property": ["The learned potential PET-OMat, first guess at the structure, which DFT may not use (10 atoms): 12 s on 4 vCPUs (AMD EPYC).", "The learned potential PET-OMat, screening and relaxations of candidate slabs, 3 runs (at most 112 atoms): from 47 s (1 face) to 3.6 min (13 faces) on 16 vCPUs (AMD EPYC), summing to 5.2 min.", "r²SCAN+rVV10 relaxation in a fixed cell (20 atoms, 40 k-points, cell with vacuum, 6 steps): 5 s on one H100 GPU.", "r²SCAN+rVV10 relaxation in a fixed cell, 6 runs (cell with vacuum): from 58 s (20 atoms, 40 k-points, 8 steps) to 3.7 min (40 atoms, 20 k-points, 8 steps) on 16 vCPUs, summing to 12 min.", "r²SCAN+rVV10 single point, 2 runs: 58 s (10 atoms, 700 k-points) and 2.1 min (20 atoms, 70 k-points, cell with vacuum) on 4 vCPUs.", "r²SCAN+rVV10 single point, 11 runs: from 22 s (10 atoms, 840 k-points) to 2.5 min (40 atoms, 49 k-points, cell with vacuum) on 16 vCPUs, summing to 13 min.", "Together these used 8.1 vCPU-hours and 5 s of an H100.", "These runs were for 7 cuts of its faces together."]}}